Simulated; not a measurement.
{"material": "amorphous ZrO₂", "defect": "Bi in place of Zr", "method": "These results are calculated by density functional theory, in the hybrid HSE06 unless a key names another functional. The film is modelled by 6 periodic cells, with no surface, which were chosen from 12 for a low energy and a wide gap. First the learned potential PET-MAD-S 1.6 quenched them from the melt at about 70 K/ps, with springs to keep hot anions from pairing. r²SCAN then aged each by keeping whichever of over 100 local disturbances lowered it, and r²SCAN+rVV10 relaxed it to zero stress. Plain r²SCAN then relaxed its atoms once more. Each site is a random Zr atom of a cell. The film only relaxes about the defect, and isn't melted or annealed with it, so an impurity that was there during growth may be bonded otherwise. Our plane-wave PAW DFT code relaxed each charge at fixed volume and spin, first in r²SCAN (500 eV) from distorted starts and from the neighbouring charges' structures, and then in HSE06 (450 eV) from the best of those, at Γ. Spin–orbit coupling and zero-point motion are left out. Charged cells have Kumagai and Oba's correction, and vertical levels that of Gake et al., both in our own code, with the film's dielectric constants from perturbation theory in r²SCAN, at Γ in one to three of its cells.", "known_error": "In our tests, mostly on vacancies, H and main-group guests in oxides and nitrides, a site's thermodynamic level in HSE06 moved by 0.05 eV in VASP at the same structures (root mean square), by 0.2 in a cell four times as large, and by 0.2 with 60% more starts, which moved a mean of six sites by 0.1. Most hardly moved, and a few by 1 eV or more. Those starts moved HSE06's vertical levels by 0.4 eV, and formation energies in both HSE06 and r²SCAN by 0.2, apart from two sites in Si₃N₄. Where we compared them, HSE06's gaps of such cells lay from about 1.5 eV under measured ones (SiO₂ and AlN) to about 1 over (Nb₂O₅), so whether a level near an edge is in a real film's gap isn't settled.", "check_against_measurements": "In HSE06, eleven vertical levels in amorphous oxides were 0.9 eV from measured absorption, photoemission and detrapping energies (root mean square), which misses our bar of 0.6, though an absorption also has the attraction that these leave out. The error in a change was 1.2 eV, against 2.1 for predicting none. HSE06's thermodynamic levels in two silicate glasses failed against redox potentials in melts: under 80% of pairs were in order, and changes were worse than predicting none. A melt compensates each charge and these cells don't, and the errors follow the defect's charge, by about 1 eV for each unit.", "definitions": "A level is the Fermi level at which two relaxed charges are equal in energy, whatever barrier lies between them. A vertical level keeps the atoms of its first charge, and has no attraction between electron and hole. Each method's edges are its own highest filled and lowest empty levels of the same cell with nothing added. They can be tail states, and they and the film's own traps can lie on the miscoordinated atoms that a fast quench leaves. U is the level at which a charge gains an electron less that at which it loses one. It is given only at sites where every carrier is on or beside the defect, and the spin on the Bi changes in both steps with no bond between anions made or broken, so its mean needn't be the difference of the mean levels. A carrier counts as spread if under about half of it lies in a sphere of 15 atoms' volume. So small a cell can't hold a shallow, hydrogen-like state. A state with no unpaired electron is spin-restricted. Each method has its own state of each charge, which is the lowest that it found, except that one with a spread carrier has to be 0.7 eV lower to count, and one with a carrier trapped elsewhere 0.5 eV. Charges that weren't tried can be lower, as the film itself can trap further carriers. A bond is any contact within 0.45 Å of the covalent radii's sum that no third atom bridges at over 80°. Formation energies have the Fermi level at the method's own valence edge, and exchange atoms with rhombohedral Bi and ω-Zr. They leave out what the glass itself gained, where undoing the defect shows a gain. If the Bi held all the change, its formal valence would be the charge plus 4. An atom's spin or share is that in its Voronoi cell.", "charges_tried": ["+1", "0", "−1", "−2"], "site": "1 of 6", "place_angstrom": [7.01, 7.96, 5.35], "bonds_of_the_Zr_that_was_there_in_r2scan": "O at 1.99, O at 2.00, O at 2.01, O at 2.13, O at 2.13, O at 2.36 Å", "the_host_cells_atoms_by_number_of_bonds_in_r2scan": {"O": {"2": 1, "3": 48, "4": 23}, "Zr": {"5": 1, "6": 12, "7": 23}}, "structure_before_relaxing_made_from_the_r2scan_host": {"lattice_angstrom": [[10.781, -0.243, 0.271], [-0.239, 11.402, 0.036], [0.272, 0.034, 10.858]], "positions_angstrom": {"O1": [11.08, 0.84, 10.55], "O2": [0.97, 1.37, 7.25], "O3": [10.12, 6.13, 8.56], "O4": [5.57, 4.63, 1.1], "O5": [1.54, 9.35, 1.35], "O6": [9.0, 8.12, 9.72], "O7": [5.75, 11.24, 7.45], "O8": [2.54, 5.81, 5.42], "O9": [9.94, 6.13, 0.72], "O10": [10.01, 3.56, 1.99], "O11": [0.52, 10.02, 9.43], "O12": [8.1, 4.27, 5.64], "O13": [11.04, 8.69, 3.85], "O14": [5.45, 4.95, 3.89], "O15": [10.36, 9.97, 7.36], "O16": [4.99, 7.62, 0.93], "O17": [-0.52, 7.84, 6.15], "O18": [5.62, 1.86, 1.36], "O19": [8.41, 4.07, 10.84], "O20": [6.07, 11.73, 3.92], "O21": [2.15, 5.17, 8.2], "O22": [10.06, 2.67, 4.63], "O23": [7.68, 6.67, 6.72], "O24": [0.89, 3.88, 10.21], "O25": [4.41, 1.62, 6.08], "O26": [2.54, 5.73, 0.32], "O27": [3.29, 10.88, 4.7], "O28": [9.12, -0.2, 4.6], "O29": [1.23, 0.35, 2.14], "O30": [2.76, -0.11, 10.47], "O31": [3.28, 3.02, 0.6], "O32": [5.83, 7.79, 3.59], "O33": [5.27, 1.02, 9.83], "O34": [-0.43, 5.56, 4.37], "O35": [0.93, 6.89, 2.11], "O36": [8.14, 5.87, 2.97], "O37": [4.39, 6.22, 8.71], "O38": [1.71, 8.08, 8.19], "O39": [9.53, 9.22, 1.45], "O40": [6.79, 6.54, 9.44], "O41": [3.18, 8.34, 5.77], "O42": [7.19, 1.91, 5.92], "O43": [7.02, 2.24, 8.62], "O44": [8.09, 4.61, 8.17], "O45": [1.83, 4.36, 2.76], "O46": [7.95, 9.43, 6.35], "O47": [5.34, 3.95, 9.29], "O48": [3.11, 2.7, 8.68], "O49": [8.62, 0.52, 7.54], "O50": [9.14, 12.41, 2.06], "O51": [3.34, 8.42, 10.37], "O52": [5.46, 3.86, 6.73], "O53": [7.6, 7.27, 0.99], "O54": [1.35, 13.51, 4.16], "O55": [4.26, 8.84, 8.1], "O56": [7.71, 1.47, 0.09], "O57": [8.6, 8.17, 4.15], "O58": [2.2, 3.26, 6.22], "O59": [4.01, -0.4, 2.04], "O60": [6.9, -1.09, 1.78], "O61": [2.76, 11.06, 7.49], "O62": [4.19, 2.66, 3.62], "O63": [8.66, 10.75, 9.94], "O64": [9.89, 2.33, 8.91], "O65": [3.8, 6.16, 2.57], "O66": [6.35, 9.64, 9.93], "O67": [5.17, 6.74, 6.21], "O68": [7.3, 2.79, 3.3], "O69": [0.91, -0.24, 4.74], "O70": [3.38, 8.62, 3.16], "O71": [10.54, 3.9, 6.92], "O72": [5.75, 9.67, 5.21], "Zr73": [6.19, 6.28, 2.16], "Zr74": [4.95, 2.17, 7.93], "Zr75": [7.76, 9.18, 0.33], "Zr76": [7.16, 0.15, 9.12], "Zr77": [3.02, 6.83, 7.28], "Zr78": [8.75, 6.02, 10.06], "Zr79": [9.77, 7.43, 2.54], "Zr80": [0.27, 10.77, 0.55], "Zr81": [10.62, 0.96, 3.77], "Zr82": [2.57, 9.82, 9.11], "Zr83": [2.13, -1.22, 3.24], "Zr84": [5.73, 3.05, 4.8], "Zr85": [5.13, 9.99, 3.16], "Zr86": [10.4, 0.12, 8.64], "Zr87": [6.22, 5.5, 7.68], "Zr88": [3.86, 4.08, 2.33], "Zr89": [1.07, 3.33, 8.03], "Zr90": [9.64, 2.4, 0.26], "Zr91": [5.27, 7.92, 9.79], "Zr92": [7.38, -0.11, 5.74], "Zr93": [3.96, 6.89, 4.46], "Zr94": [8.51, 2.8, 7.26], "Zr95": [2.76, 7.63, 1.37], "Zr96": [10.51, 8.19, 8.39], "Zr97": [3.4, 4.5, 9.7], "Zr98": [1.14, 4.1, 4.72], "Zr99": [0.68, 5.1, 1.08], "Zr100": [4.07, 1.07, 11.47], "Zr101": [4.12, 10.05, 6.43], "Zr102": [8.82, 4.11, 3.72], "Zr103": [6.63, 3.13, 10.69], "Zr104": [2.4, 1.22, 5.74], "Zr105": [7.3, 1.0, 2.21], "Zr106": [9.49, 5.68, 6.56], "Zr107": [9.9, 9.42, 5.4], "Bi108": [7.01, 7.96, 5.35]}}, "gap_in_hse06_ev": 5.28, "gap_in_r2scan_ev": 4.11, "levels": [{"charges": "+1/0", "above_valence_edge_in_hse06_ev": 1.84, "below_conduction_edge_in_hse06_ev": 3.44, "above_valence_edge_in_r2scan_ev": 1.08}, {"charges": "0/−1", "above_valence_edge_in_hse06_ev": 1.48, "below_conduction_edge_in_hse06_ev": 3.8, "above_valence_edge_in_r2scan_ev": 0.97}, {"charges": "−1/−2", "above_valence_edge_in_hse06_ev": 4.76, "below_conduction_edge_in_hse06_ev": 0.52, "above_valence_edge_in_r2scan_ev": 3.95}, {"charges": "+1/−1", "above_valence_edge_in_hse06_ev": 1.66, "below_conduction_edge_in_hse06_ev": 3.62, "above_valence_edge_in_r2scan_ev": 1.02}], "vertical_levels": [{"from_charge": "+1", "to_charge": "0", "above_valence_edge_in_hse06_ev": 3.18, "below_conduction_edge_in_hse06_ev": 2.1}, {"from_charge": "0", "to_charge": "+1", "above_valence_edge_in_hse06_ev": 0.67, "below_conduction_edge_in_hse06_ev": 4.61}, {"from_charge": "0", "to_charge": "−1", "above_valence_edge_in_hse06_ev": 2.65, "below_conduction_edge_in_hse06_ev": 2.63}, {"from_charge": "−1", "to_charge": "0", "above_valence_edge_in_hse06_ev": 0.75, "below_conduction_edge_in_hse06_ev": 4.53}, {"from_charge": "−2", "to_charge": "−1", "above_valence_edge_in_hse06_ev": 3.57, "below_conduction_edge_in_hse06_ev": 1.71}], "u_by_charge_in_hse06_ev": {"0": -0.36, "−1": 3.28}, "states_in_hse06": [{"charge": "+1", "unpaired_electrons": 0, "lowest_of_the_charges_tried_at_fermi_levels": "below 1.66 eV", "formation_energy_in_r2scan_ev": 7.6, "correction_included_in_hse06_ev": 0.12, "bonds_of_the_added_Bi": "O at 2.01, O at 2.04, O at 2.04, O at 2.09, O at 2.14, O at 2.22 Å", "unpaired_electrons_tried_in_either_method": [0], "starts": {"HSE06": 1, "r²SCAN": 12}, "largest_force_ev_per_angstrom": 0.023}, {"charge": "0", "unpaired_electrons": 1, "carriers": "on or beside the defect", "formation_energy_in_r2scan_ev": 8.67, "bonds_of_the_added_Bi": "O at 2.08, O at 2.09, O at 2.10, O at 2.23, O at 2.23 Å", "atoms_with_most_spin": [{"atom": "O23", "spin": 0.23, "from_the_added_atom_angstrom": 2.1, "bonds": "Zr at 2.10, Zr at 2.10, Bi at 2.10 Å"}, {"atom": "Bi108", "spin": 0.22}, {"atom": "O32", "spin": 0.18, "from_the_added_atom_angstrom": 2.2, "bonds": "Zr at 2.10, Bi at 2.23, Zr at 2.29, Zr at 2.29 Å"}, {"atom": "O57", "spin": 0.11, "from_the_added_atom_angstrom": 2.1, "bonds": "Bi at 2.08, Zr at 2.09, Zr at 2.18 Å"}], "unpaired_electrons_tried_in_either_method": [1], "starts": {"HSE06": 1, "r²SCAN": 11}, "largest_force_ev_per_angstrom": 0.037, "relaxed_positions_of_atoms_that_moved_over_0.15_angstrom": {"O57": [8.69, 8.36, 4.03], "O67": [5.02, 6.57, 6.32]}}, {"charge": "−1", "unpaired_electrons": 0, "carriers": "on or beside the defect", "lowest_of_the_charges_tried_at_fermi_levels": "above 1.66 eV and below 4.76 eV", "formation_energy_in_r2scan_ev": 9.64, "correction_included_in_hse06_ev": 0.03, "bonds_of_the_added_Bi": "O at 2.16, O at 2.17, O at 2.21, O at 2.33, O at 2.40 Å", "unpaired_electrons_tried_in_either_method": [0, 2], "starts": {"HSE06": 1, "r²SCAN": 20}, "largest_force_ev_per_angstrom": 0.024, "relaxed_positions_of_atoms_that_moved_over_0.15_angstrom": {"O5": [1.28, 9.21, 1.39], "O7": [5.83, 11.08, 7.34], "O9": [10.04, 6.35, 0.84], "O13": [11.4, 8.69, 4.06], "O14": [5.24, 4.93, 3.98], "O18": [5.66, 1.82, 1.22], "O19": [8.45, 4.22, 10.87], "O23": [7.67, 6.64, 6.94], "O32": [5.7, 7.87, 3.35], "O33": [5.17, 0.84, 9.69], "O35": [1.14, 6.82, 2.25], "O36": [7.79, 5.8, 3.11], "O39": [9.53, 9.46, 1.35], "O46": [8.08, 9.42, 6.17], "O56": [7.8, 1.65, 0.15], "O57": [8.98, 8.33, 3.87], "O67": [4.98, 6.5, 6.3], "Zr76": [7.09, 0.07, 9.01], "Zr78": [8.75, 6.17, 10.19], "Zr79": [10.34, 7.86, 2.44], "Zr80": [0.31, 10.9, 0.48], "Zr83": [2.25, -1.12, 3.25], "Bi108": [7.27, 7.75, 5.07]}}, {"charge": "−2", "unpaired_electrons": 1, "carriers": "on or beside the defect", "lowest_of_the_charges_tried_at_fermi_levels": "above 4.76 eV", "formation_energy_in_r2scan_ev": 13.59, "correction_included_in_hse06_ev": 0.22, "bonds_of_the_added_Bi": "O at 2.19, O at 2.21, O at 2.24, O at 2.46 Å", "atoms_with_most_spin": [{"atom": "Bi108", "spin": 0.35}, {"atom": "Zr106", "spin": 0.24, "from_the_added_atom_angstrom": 3.0, "bonds": "O at 2.11, O at 2.11, O at 2.14, O at 2.16, O at 2.18, O at 2.23, O at 2.39 Å"}], "other_minima": [{"uncorrected_energy_over_this_in_hse06_ev": 0.41, "unpaired_electrons": 1}], "unpaired_electrons_tried_in_either_method": [1], "starts": {"HSE06": 2, "r²SCAN": 19}, "largest_force_ev_per_angstrom": 0.018, "relaxed_positions_of_atoms_that_moved_over_0.15_angstrom": {"O5": [1.3, 9.22, 1.39], "O7": [5.83, 11.06, 7.34], "O9": [10.06, 6.35, 0.83], "O13": [11.42, 8.69, 4.07], "O14": [5.27, 4.93, 4.01], "O18": [5.67, 1.82, 1.2], "O19": [8.48, 4.22, 10.87], "O20": [6.2, 11.69, 3.85], "O23": [7.58, 6.71, 7.19], "O32": [5.75, 7.84, 3.36], "O33": [5.17, 0.8, 9.7], "O35": [1.15, 6.82, 2.25], "O36": [7.82, 5.74, 2.99], "O39": [9.57, 9.47, 1.31], "O40": [6.72, 6.4, 9.65], "O44": [8.0, 4.46, 8.2], "O46": [8.07, 9.35, 6.11], "O56": [7.81, 1.67, 0.16], "O57": [8.99, 8.39, 3.79], "O62": [4.3, 2.58, 3.57], "O67": [4.93, 6.42, 6.36], "Zr76": [7.08, 0.06, 9.0], "Zr78": [8.75, 6.18, 10.2], "Zr79": [10.35, 7.88, 2.42], "Zr80": [0.33, 10.92, 0.48], "Zr83": [2.27, -1.11, 3.26], "Zr87": [6.16, 5.45, 7.81], "Zr92": [7.43, -0.23, 5.64], "Zr103": [6.74, 3.25, 10.68], "Zr106": [9.35, 5.69, 6.65], "Bi108": [7.43, 7.5, 5.13]}}]}